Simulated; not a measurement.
{"formula": "LaCoGa3", "space_group": "I4mm", "property": "relaxed structure and formation energy", "method": {"name": "r²SCAN", "program": "dft", "known_error": "On magnetic metals in our tests, it missed measured formation enthalpies by 0.08 eV per atom and volumes by 2% on average. Its competing phases and elements may have used any of our builds. Put on one zero, their energies agreed within 0.13 meV per atom in nine of ten, but about one magnetic run in fifty ended in another state."}, "notes": ["A learned potential took the relaxation's first steps, and DFT finished it. No distortion of lower symmetry was looked for, except any that an order of spins or orbitals brings, so the crystal may be unstable against one.", "The hull is built from a list of measured and predicted phases of these elements, in the same method. Most of those were relaxed by a learned potential and then loosely by DFT, which in a few left the potential's cell as it was.", "In our tests the cohesive energies of 22 transition metals missed by 0.4 eV per atom on average, and a compound carries its elements' errors in proportion.", "The states at the Fermi level are averaged over about 0.1 eV.", "A label such as Ga1 counts that element's sites, in the structure's order.", "The formation energy is relative to double hcp La, ferromagnetic fcc Co (lower in r²SCAN than its usual form) and α-Ga.", "Our list of phases has no other structure of this formula, so none was compared.", "r²SCAN puts the magnetic metals Cr, Fe and Co too low in energy beside many of their compounds, so one that has been made can seem unstable, most of all where that element is among its competing phases. In our tests, the formation energies of CoSb, Co₂P, Zr₂Co, HfCo₂, FeGe, FeSi and Cr₃Si lay about 0.1 to 0.2 eV per atom above measured ones, but those of Pt's alloys with Cr or Fe (CrPt₃, FePt, FePt₃ and Fe₃Pt) lay about as far below.", "r²SCAN can give a metal moments that are too large, or that the real one lacks, and can choose the wrong order."], "values": {"formation_energy_eV_per_atom": -0.501, "energy_above_hull_meV_per_atom": 66, "cohesive_energy_eV_per_atom": 3.94, "band_gap_eV": 0.0, "states_at_fermi_level_per_eV_per_atom": 0.32, "unenhanced_sommerfeld_coefficient_mJ_per_K2_per_mol_of_atoms": 0.76, "density_g_per_cm3": 7.13, "volume_Å3_per_atom": 18.97, "magnetic_order": "antiferromagnetic", "kind_of_order_is_decided_in_this_method": true, "net_moment_μB_per_formula_unit": 0.0, "dimensions_of_bonding": 3, "is_polar": true, "nearest_neighbours_Å": {"Co–Ga": 2.41, "La–Ga": 3.19}, "neighbours": {"La": "12 Ga (4 at 3.19, 4 at 3.31 and 4 at 3.47 Å) and 4 Co at 3.27 Å", "Co": "5 Ga (1 at 2.41 and 4 at 2.45 Å) and 4 La at 3.27 Å", "Ga1": "1 Co at 2.41 Å, 4 Ga at 2.68 Å and 4 La at 3.19 Å", "Ga2": "2 Co at 2.45 Å, 6 Ga (2 at 2.68 and 4 at 2.99 Å) and 4 La (2 at 3.31 and 2 at 3.47 Å) [distorted cuboctahedron]"}, "lowest_mixture_of_other_formulas": [{"formula": "LaGa2", "space_group": "P6/mmm", "share_of_atoms": 0.6, "formation_energy_eV_per_atom": -0.819, "structure_is_from": "the Materials Project"}, {"formula": "CoGa", "space_group": "Pm-3m", "share_of_atoms": 0.4, "formation_energy_eV_per_atom": -0.189, "structure_is_from": "the Materials Project"}], "energy_above_that_mixture_meV_per_atom": 66}, "structure": {"cell": {"a": 4.232, "c": 10.589}, "sites": [["La", "2a", 0, 0, 0], ["Co", "2a", 0, 0, 0.3763], ["Ga", "2a", 0, 0, 0.6042], ["Ga", "4b", 0, 0.5, 0.2591]], "relaxed_in": "r²SCAN", "before_relaxation": {"source": "a calculated one from the Open Quantum Materials Database", "space_group": "I4mm", "cell": {"a": 4.308, "c": 10.303}, "sites": [["La", "2a", 0, 0, 0], ["Co", "2a", 0, 0, 0.362], ["Ga", "2a", 0, 0, 0.5906], ["Ga", "4b", 0, 0.5, 0.2548]]}}, "notes_on_the_results": {"notes": ["The relaxed crystal is itself among the listed phases, one from OQMD.", "Against the structure on which the magnetic orders were first compared, the lowest one's relaxation shifts atoms by up to 0.06 Å."]}, "run_times": {"relaxation_and_ground_state": ["The learned potential PET-OMat, first guess at the structure, which DFT may not use (5 atoms): 10 s on 4 vCPUs (AMD EPYC).", "r²SCAN single point, 9 runs: from 6 s (5 atoms, 400 k-points, light settings) to 31 s (5 atoms, 864 k-points, spin-polarised) on 4 vCPUs (AMD EPYC), summing to 2.5 min.", "r²SCAN single point, 3 runs (spin-polarised): from 10 s (10 atoms, 288 k-points, light settings) to 47 s (20 atoms, 144 k-points, light settings) on 16 vCPUs (AMD EPYC), summing to 80 s.", "r²SCAN relaxation (5 atoms, 400 k-points, spin-polarised, 8 steps): 42 s on 4 vCPUs (AMD EPYC).", "r²SCAN relaxation (10 atoms, 200 k-points, spin-polarised, 6 steps): 18 s on 16 vCPUs (AMD EPYC).", "r²SCAN single point with band energies (10 atoms, 560 k-points, bands at 207 k-points, spin-polarised): 45 s on 16 vCPUs (AMD EPYC).", "Together these used 52 vCPU-minutes."]}}